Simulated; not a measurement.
{"formula": "Li2TlBiBr6", "space_group": "R-3", "property": "effective masses", "method": {"name": "r²SCAN+rVV10 without spin–orbit coupling or phonons, as the bare bands' conductivity masses, averaged over each edge's carriers at 300 K", "program": "The DFT code and BoltzTraP2 26.3.1", "known_error": "Without spin–orbit coupling, masses in compounds of Tl, Pb, Bi, Po or At can be far off, and in our tests on two lead chalcogenides were about four times the measured ones or more."}, "notes": ["A carrier's mass is the harmonic mean over directions.", "The distance to the next band is the least at one k-point, among the states within 0.1 eV of the edge.", "Spin–orbit coupling on its heavy atoms can change the masses markedly.", "Coordinates of k are in the reciprocal axes of the conventional cell.", "The remaining notes are on the crystal's structure and ground state.", "Without spin–orbit coupling, the gap in r²SCAN+rVV10 of a compound of Pb, Bi or Po can be far wider than the real one, as it is in PbTe and Bi₂Te₃.", "With spin–orbit coupling a gap in r²SCAN+rVV10 is usually too narrow, so it needn't be nearer the real one than the gap without."], "caution": "Some of these results are doubtful; see the notes after them.", "structure": {"cell": {"a": 6.935, "c": 23.436}, "sites": [["Li", "6c", 0, 0, 0.1689], ["Tl", "3a", 0, 0, 0], ["Bi", "3b", 0, 0, 0.5], ["Br", "18f", 0.0054, 0.3473, 0.4329]], "relaxed_in": "r²SCAN+rVV10", "starting_structure": "a calculated one from the Alexandria database"}, "values": {"electron_mass_mₑ": 0.78, "electron_masses_by_direction_mₑ": {"in the ab plane": 0.84, "along c": 0.69}, "electron_density_of_states_mass_mₑ": 1.7, "effective_density_of_conduction_states_at_300_K_per_cm3": 5.6e+19, "conduction_bottom_at": "zone-boundary point k = (0, 0.5, 1)", "distance_to_the_next_conduction_band_eV": 0.08, "hole_mass_mₑ": 0.7, "hole_masses_by_direction_mₑ": {"in the ab plane": 0.72, "along c": 0.64}, "hole_density_of_states_mass_mₑ": 0.66, "effective_density_of_valence_states_at_300_K_per_cm3": 1.3e+19, "valence_top_at": "Γ", "distance_to_the_next_valence_band_eV": 0.86}, "ground_state": {"method": "r²SCAN+rVV10", "program": "dft", "energy_above_hull_meV_per_atom": 33, "magnetic_order": "none"}, "notes_on_the_results": {"notes": ["HSE06 puts the conduction bottom at Γ, so the electrons' masses may differ from these.", "With spin–orbit coupling the conduction bottom is at Γ, so the electrons' masses may differ from these."]}, "run_times": {"this_property": ["r²SCAN+rVV10 single point with band energies (10 atoms, 32 k-points, bands at 35 k-points): 10 s on 4 vCPUs (Intel Xeon).", "r²SCAN+rVV10 single point with band energies, 4 runs (10 atoms, 32 k-points): from 10 s to 30 s (both of those: bands at 320 k-points) on 16 vCPUs, summing to 64 s.", "BoltzTraP2, band interpolation and Boltzmann transport (10 atoms, 4 bands, 534 irreducible k-points): 4 s on 4 vCPUs (Intel Xeon).", "Together these used 18 vCPU-minutes."]}}